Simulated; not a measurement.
{"formula": "Yb3Cu2O4Br2", "space_group": "I4/mmm", "property": "Bader charges", "method": {"name": "r²SCAN+rVV10, with Bader's analysis of the density", "program": "our DFT code", "known_error": "In our tests on over 100 crystals, our DFT code's and VASP's mean charges of an element differed by 0.01 e in the median, and by about 0.3 e at most, in perchlorates, where our DFT code's match a calculation with all the electrons."}, "notes": ["Sites are numbered by element in the order of the structure's list, and are given only where an element's atoms differ by 0.05 e or more.", "A Bader charge is not an oxidation state: in a salt it's usually smaller, and in an alloy it also counts how the atoms share the space.", "Our own script averages the atoms' charges, and gives any maximum of the density on a bond between two like atoms of a non-metal or metalloid to those atoms.", "Electrons between the atoms, as in an electride, count as an atom's unless the density has a maximum there.", "The values leave out spin–orbit coupling.", "The remaining notes are on the crystal's structure and ground state.", "r²SCAN+rVV10 can give a metal moments that are too large, or that the real one lacks, and can choose the wrong order."], "caution": "The crystal's structure or ground state is in some doubt; see the notes after the results.", "values": {"mean_charges_e": {"Yb": 1.75, "Cu": 0.8, "O": -1.32, "Br": -0.77}, "charges_of_unlike_sites_e": {"Yb1": 1.8, "Yb2": 1.72}, "mean_basin_volumes_Å3": {"Yb": 14.2, "Cu": 10.2, "O": 11.1, "Br": 31.9}}, "structure": {"cell": {"a": 3.878, "c": 22.774}, "sites": [["Yb", "2a", 0, 0, 0], ["Yb", "4e", 0, 0, 0.1334], ["Cu", "4e", 0, 0, 0.4386], ["O", "8g", 0, 0.5, 0.0687], ["Br", "4e", 0, 0, 0.3048]], "relaxed_in": "r²SCAN+rVV10", "starting_structure": "a calculated one from the Alexandria database"}, "ground_state": {"method": "r²SCAN+rVV10", "program": "our DFT code", "energy_above_hull_meV_per_atom": 251, "magnetic_order": "ferromagnetic", "kind_of_order_is_decided_in_this_method": false}, "notes_on_the_results": {"notes": ["The remaining notes are on the crystal's structure and ground state.", "r²SCAN binds trivalent Yb too weakly, by about 0.6 eV for each Yb atom beyond its usual error, and divalent YbCl₂ by 0.4, in our tests against measurement. It also puts Yb's filled 4f levels too high, which narrows the gap of a compound of divalent Yb or closes it. r²SCAN binds monovalent Cu in oxides too weakly against divalent Cu and the metal, by about 0.1 eV for each Cu atom in our test against measurement. So it makes Cu₂O unstable against CuO and Cu, though the real one is stable. r²SCAN binds monovalent Cu in halides too weakly against divalent Cu and the metal, by 0.3 to 0.5 eV for each Cu atom in our tests against measurement. So it makes the real CuCl, CuBr and CuI unstable, and halides with less Cu too stable.", "The magnetic order is undecided, since the lowest states are too close to rank with confidence.", "With an open 4f shell on Yb, the crystal may really have a gap: in our tests r²SCAN left none in NaYbS₂, to which HSE06 gave 2.2 eV."]}, "run_times": {"this_property": ["Our DFT code, r²SCAN+rVV10 single point with Bader charges (11 atoms, 1,600 k-points, spin-polarised): 4.9 min on 16 vCPUs (AMD EPYC)."]}}